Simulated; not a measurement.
{"formula": "CsRb2Sb2Cl9", "space_group": "P-3m1", "property": "lattice thermal conductivity", "of": {"temperature_K": 300}, "method": {"name": "harmonic phonons by finite displacements in r²SCAN+rVV10", "program": "Our DFT code for the forces and phonopy 4.13 for the interpolation, with our own scripts for the force constants and sums", "known_error": "In our tests of r²SCAN, 11 of 136 crystals with a measured structure had an imaginary mode, and in 7 crystals whose lowest mode was at 20i to 73i cm⁻¹, VASP's lay within 9 cm⁻¹ of it."}, "notes": ["The values leave out spin–orbit coupling.", "The remaining notes are on the crystal's structure and ground state.", "The gap of a halide in r²SCAN+rVV10 is typically 25 to 35% too narrow, by our tests.", "With spin–orbit coupling a gap in r²SCAN+rVV10 is usually too narrow, so it needn't be nearer the real one than the gap without."], "caution": "Some of these results are doubtful; see the notes after them.", "values": {"conductivity_W_per_m_K": null}, "structure": {"cell": {"a": 7.435, "c": 9.109}, "sites": [["Cs", "1a", 0, 0, 0], ["Rb", "2d", "1/3", "2/3", 0.3341], ["Sb", "2d", "1/3", "2/3", 0.8064], ["Cl", "3e", 0.5, 0, 0], ["Cl", "6i", 0.1707, 0.8293, 0.6557]], "relaxed_in": "r²SCAN+rVV10", "starting_structure": "a calculated one, made by putting other elements into a structure from the Materials Project or the Crystallography Open Database and relaxing it with the learned potential PET-OMat"}, "ground_state": {"method": "r²SCAN+rVV10", "program": "our DFT code", "energy_above_hull_meV_per_atom": 7, "magnetic_order": "none"}, "notes_on_the_results": {"notes": ["No conductivity was calculated, since the Boltzmann equation needs every phonon to be real.", "There are imaginary modes at 4 of the 4 wavevectors that were calculated. The lowest calculated mode is 33i cm⁻¹ at A. It has 97% of its kinetic energy on Cl. Cl moves furthest. So the crystal would distort at 0 K, unless zero-point motion prevents it. Heat can make such a structure stable, which harmonic phonons can't show."]}, "run_times": {"this_property": ["Our DFT code, r²SCAN+rVV10 single point (14 atoms, 72 k-points): 27 s on 4 vCPUs (Intel Xeon).", "Our DFT code, r²SCAN+rVV10 single point, 47 runs: from 8 s (14 atoms, 72 k-points) to 70 s (28 atoms, 36 k-points) on 16 vCPUs, summing to 16 min.", "Our DFT code, r²SCAN DFPT permittivity and Born charges with their ground state (14 atoms, 36 k-points, further k-points of its own for the field's response): 36 s on 16 vCPUs (Intel Xeon).", "phonopy, phonon spectrum and thermal properties from given force constants (14 atoms): 2 s on 4 vCPUs (AMD EPYC).", "phonopy, phonon density of states from given force constants (14 atoms): 2 s on 4 vCPUs (AMD EPYC).", "Together these used 4.3 vCPU-hours."]}}